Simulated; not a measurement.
{"material": "amorphous SiO₂/largely crystalline HfO₂ with an oxide layer of 75% Ce and 25% Nb", "family": "dipole layers between amorphous silica and largely crystalline hafnia", "design": {"dopant": "Nb", "codopant": "Ce", "share": 75}, "added_cations_1e14_per_cm2": {"Ce": 5.44, "Nb": 1.81}, "method": "Learned potentials made this structure. NEP89 quenched the two films, and PET-MAD relaxed them, and then, with every mass set to 25 u, melted the middle of the stack at 5000 K, held it at 3200 K for 4.5 ps, cooled it to 1400 K in 9 ps and then to 100 K, and relaxed it. r²SCAN at 500 eV (PAW, Γ point, dipole correction) then relaxed it for up to 12 steps, towards 0.12 eV/Å. Atoms tagged 0 stayed where the potentials put them, and those tagged 2 moved as one body. The undoped stacks' and crystalline oxides' values were calculated beforehand in the DFT code, with the same PAW files. A threshold shift is the vacuum step of a blank, which is the same stack with a layer of HfO₂, less this stack's.", "check_against_measurements": "This method missed its check: for six elements, differences between mean shifts were 0.32 V off, where 0.25 was allowed and predicting no change gives 0.44. That supports a large change's direction, and not its size. The other quantities are unchecked. No measured shift was compared for Ce. No measured shift was compared for Nb.", "limits": "There is no silicon channel, gate metal or fixed charge, and the layer was put at the interface by hand. The potentials have no explicit long-range electrostatics. PET-MAD's energies favour large dipoles more than r²SCAN's do, so it probably exaggerates differences between layers. The slab's free faces can set its gap. The melt's height is fixed by an assumed volume for each oxide, which the added thickness mostly repeats.", "note": "This is one small glass. Its step scatters from glass to glass by 0.6 to 1.2 V, depending on the layer, so only the mean of many is a prediction. A state's shares are as the DFT code divides it among the atoms, and another division would give other shares.", "zero_of_the_shifts": "The blank only adds HfO₂ to HfO₂, which should shift nothing, yet its vacuum step lies 0.26 ± 0.05 V from that of the stack with no layer, for an unknown cause. So the zero of these shifts is unsure by about that much, and those from the blank were mostly more negative than the measured ones.", "threshold_shift_of_all_cells_V": {"mean": -0.548, "standard_error": 0.058, "cells": 121, "mean_from_the_stack_with_no_layer": -0.285}, "r2SCAN": {"vacuum_step_hafnia_less_silica_eV": -1.438, "slab_gap_eV": 1.252, "highest_filled_state_shares": {"O": 0.95, "Si": 0.0, "Hf": 0.05, "Ce": 0.0, "Nb": 0.0}, "lowest_empty_state_shares": {"O": 0.04, "Si": 0.0, "Hf": 0.0, "Ce": 0.95, "Nb": 0.0}, "threshold_shift_V": 0.148, "largest_force_left_eV_per_angstrom": 0.062, "dopants": {"Ce": {"effective_coordination_number": 5.28, "oxygen_bond_angstrom": 2.241, "share_of_its_oxygens_on_Si": 0.44, "share_of_its_oxygens_on_Hf": 0.37}, "Nb": {"effective_coordination_number": 4.13, "oxygen_bond_angstrom": 1.889, "share_of_its_oxygens_on_Si": 0.12, "share_of_its_oxygens_on_Hf": 0.25}}, "Si_O_Si_bridges": 42, "oxygens_on_one_Si": 12, "O_O_bonds": 0}, "structure_from_the_learned_potentials": {"cell_angstrom": [10.5, 10.5, 30.0], "elements": "O Si O Si O O O Si Si Si Si O O O O O O O Si O O O O O O O O Si Si O O O Si Si Si Si O O O O O Si O Si Si O O Si O O O Si Si Si O O Si O O O O O O O O O O Si Si O O Si O O O Hf Hf O O O O Hf Hf O O Hf O O O Hf Hf O Hf O O O O O O Hf Hf Hf O Hf Hf O O O O O O O O O Hf Hf Hf O O O O Hf Hf O O O Hf O O Hf O Hf Hf O Hf O O O O Hf O O O O Ce O Nb Ce O O O Ce O O O O O O O Ce Nb O O O O Ce O O Ce", "tags": "0001110010001000011100110010001011000011000011100001111111001111101111101221112211222212211111211122221112111111111222212222221111212121221222221111111111111111111111111", "positions_angstrom": [[5.39, 8.342, 5.996], [2.246, 3.444, 6.08], [2.34, 6.485, 8.065], [2.157, 9.563, 13.44], [9.732, 4.485, 16.516], [7.527, 8.306, 16.607], [1.194, 2.421, 5.363], [0.856, 8.887, 6.579], [7.677, 4.441, 10.275], [4.861, 2.137, 6.695], [2.404, 6.354, 6.435], [0.125, 1.775, 7.688], [9.013, 0.331, 13.144], [1.341, 10.381, 6.141], [5.27, 7.155, 8.312], [6.27, 3.005, 6.707], [5.158, 4.375, 8.555], [3.482, 3.945, 10.348], [3.496, 10.433, 15.777], [3.851, 6.433, 11.679], [3.773, 2.955, 5.788], [7.704, 4.504, 8.591], [0.104, 1.934, 11.946], [0.924, 4.442, 11.545], [3.962, 6.274, 6.067], [1.108, 8.76, 8.176], [2.522, 8.141, 10.175], [6.443, 4.4, 7.56], [5.823, 9.786, 6.61], [7.312, 9.922, 6.021], [7.136, 0.403, 10.268], [1.628, 7.661, 5.84], [7.63, 9.857, 16.14], [6.803, 1.764, 11.036], [0.986, 2.712, 8.668], [5.941, 8.342, 9.168], [6.418, 5.698, 6.568], [5.719, 9.681, 8.239], [0.989, 10.062, 12.451], [4.192, 1.355, 16.144], [4.353, 1.982, 8.246], [0.433, 1.247, 6.184], [5.031, 0.62, 6.137], [8.786, 10.09, 6.574], [10.17, 0.374, 12.017], [5.1, 8.466, 10.552], [3.32, 8.88, 12.541], [1.553, 7.498, 9.078], [9.752, 8.802, 6.311], [9.444, 0.815, 5.722], [1.853, 4.984, 5.745], [1.39, 2.852, 11.505], [0.012, 5.11, 10.375], [3.712, 7.984, 11.25], [9.568, 10.124, 10.677], [2.583, 2.853, 12.622], [7.684, 0.934, 13.825], [5.371, 2.379, 10.582], [0.121, 3.906, 9.315], [8.699, 10.322, 8.189], [7.539, 8.438, 9.575], [6.359, 4.913, 11.114], [9.209, 10.254, 15.923], [8.959, 5.288, 10.78], [1.684, 2.12, 10.021], [2.088, 3.343, 7.679], [0.461, 6.575, 9.841], [8.28, 9.919, 9.692], [4.497, 3.141, 9.394], [7.927, 2.865, 10.666], [2.098, 4.148, 17.08], [5.295, 6.881, 6.71], [3.475, 0.476, 20.685], [7.746, 0.541, 24.633], [7.418, 9.291, 22.82], [4.617, 5.718, 20.551], [7.241, 0.505, 19.298], [0.817, 7.482, 20.956], [10.186, 0.546, 24.582], [4.889, 9.298, 22.624], [6.943, 10.239, 14.682], [2.036, 4.023, 19.221], [1.055, 4.041, 23.109], [2.495, 4.04, 24.635], [4.936, 7.546, 24.582], [8.891, 5.791, 24.209], [8.368, 2.27, 18.911], [7.746, 4.041, 24.637], [2.168, 2.291, 22.821], [9.836, 2.362, 20.458], [7.233, 7.655, 19.416], [8.458, 6.032, 18.679], [7.149, 4.051, 19.243], [6.009, 0.597, 20.945], [2.496, 0.54, 24.635], [0.229, 0.596, 17.899], [6.059, 5.852, 19.153], [0.784, 0.525, 20.72], [7.418, 2.292, 22.821], [3.64, 5.79, 24.21], [3.641, 9.29, 24.208], [6.305, 4.043, 23.11], [2.968, 2.175, 18.949], [9.916, 5.825, 20.445], [9.904, 9.319, 20.448], [2.168, 9.291, 22.82], [5.824, 2.368, 18.882], [6.042, 7.578, 21.034], [8.715, 4.147, 20.581], [0.774, 4.095, 20.978], [7.09, 4.098, 17.122], [6.01, 3.982, 20.957], [0.348, 2.892, 18.818], [0.778, 2.082, 15.415], [4.52, 2.22, 20.476], [1.054, 0.541, 23.109], [8.892, 2.292, 24.21], [10.186, 4.046, 24.579], [10.14, 2.298, 22.625], [8.766, 7.536, 20.762], [7.746, 7.541, 24.634], [1.055, 7.541, 23.107], [8.891, 9.291, 24.209], [2.495, 7.54, 24.633], [10.139, 9.3, 22.623], [10.139, 5.8, 22.623], [4.57, 9.257, 20.541], [1.374, 4.981, 14.747], [8.759, 0.574, 20.733], [2.128, 7.393, 19.298], [2.168, 5.79, 22.82], [2.045, 0.359, 19.022], [6.305, 7.541, 23.109], [3.488, 3.955, 20.742], [6.304, 0.541, 23.108], [3.527, 7.469, 20.82], [7.418, 5.79, 22.823], [10.186, 7.546, 24.579], [0.662, 8.853, 18.834], [3.64, 2.29, 24.211], [4.89, 2.297, 22.626], [4.936, 4.045, 24.581], [4.936, 0.543, 24.581], [4.889, 5.8, 22.625], [5.99, 2.526, 16.146], [5.95, 9.271, 19.08], [0.884, 5.468, 16.391], [7.997, 6.107, 16.524], [7.85, 2.148, 14.91], [3.853, 6.386, 14.384], [2.897, 0.302, 14.273], [2.563, 2.957, 14.895], [5.594, 6.451, 16.473], [7.075, 0.528, 17.162], [2.259, 7.079, 16.943], [3.186, 9.147, 19.008], [4.384, 9.088, 15.717], [3.28, 5.715, 19.013], [6.705, 1.479, 12.633], [0.433, 9.066, 16.515], [4.029, 7.186, 15.918], [0.72, 5.788, 18.885], [10.045, 7.033, 16.268], [4.659, 3.554, 14.571], [8.453, 9.32, 19.002], [4.47, 4.561, 12.178], [1.523, 8.692, 14.641], [2.328, 10.291, 16.884], [9.75, 2.112, 16.88]]}, "structure_after_r2SCAN": {"cell_angstrom": [10.5, 10.5, 30.0], "elements": "O Si O Si O O O Si Si Si Si O O O O O O O Si O O O O O O O O Si Si O O O Si Si Si Si O O O O O Si O Si Si O O Si O O O Si Si Si O O Si O O O O O O O O O O Si Si O O Si O O O Hf Hf O O O O Hf Hf O O Hf O O O Hf Hf O Hf O O O O O O Hf Hf Hf O Hf Hf O O O O O O O O O Hf Hf Hf O O O O Hf Hf O O O Hf O O Hf O Hf Hf O Hf O O O O Hf O O O O Ce O Nb Ce O O O Ce O O O O O O O Ce Nb O O O O Ce O O Ce", "tags": "0001110010001000011100110010001011000011000011100001111111001111101111101221112211222212211111211122221112111111111222212222221111212121221222221111111111111111111111111", "positions_angstrom": [[5.39, 8.342, 5.996], [2.246, 3.444, 6.08], [2.34, 6.485, 8.065], [2.107, 9.218, 13.364], [9.88, 3.958, 16.26], [7.738, 7.769, 16.099], [1.194, 2.421, 5.363], [0.856, 8.887, 6.579], [7.725, 4.409, 10.267], [4.861, 2.137, 6.695], [2.404, 6.354, 6.435], [0.125, 1.775, 7.688], [9.022, 0.111, 12.992], [1.341, 10.381, 6.141], [5.27, 7.155, 8.312], [6.27, 3.005, 6.707], [5.158, 4.375, 8.555], [3.462, 3.841, 10.327], [3.551, 9.875, 15.683], [3.857, 6.298, 11.375], [3.773, 2.955, 5.788], [7.704, 4.504, 8.591], [0.162, 1.769, 11.961], [0.945, 4.316, 11.577], [3.962, 6.274, 6.067], [1.108, 8.76, 8.176], [2.557, 8.198, 10.106], [6.443, 4.4, 7.56], [5.823, 9.786, 6.61], [7.312, 9.922, 6.021], [7.191, 0.344, 10.297], [1.628, 7.661, 5.84], [7.698, 9.361, 15.813], [6.852, 1.728, 11.012], [0.986, 2.712, 8.668], [5.941, 8.342, 9.168], [6.418, 5.698, 6.568], [5.719, 9.681, 8.239], [1.017, 9.847, 12.373], [4.274, 0.744, 16.124], [4.353, 1.982, 8.246], [0.433, 1.247, 6.184], [5.031, 0.62, 6.137], [8.786, 10.09, 6.574], [10.23, 0.207, 11.934], [5.133, 8.459, 10.565], [3.324, 8.563, 12.54], [1.553, 7.498, 9.078], [9.752, 8.802, 6.311], [9.444, 0.815, 5.722], [1.853, 4.984, 5.745], [1.417, 2.724, 11.501], [0.063, 5.066, 10.419], [3.736, 7.878, 11.144], [9.651, 10.003, 10.576], [2.649, 2.638, 12.567], [7.716, 0.692, 13.705], [5.425, 2.354, 10.556], [0.121, 3.906, 9.315], [8.699, 10.322, 8.189], [7.547, 8.394, 9.544], [6.414, 4.86, 11.118], [9.26, 9.864, 15.679], [9.004, 5.245, 10.812], [1.659, 2.056, 9.994], [2.088, 3.343, 7.679], [0.537, 6.542, 9.92], [8.307, 9.858, 9.668], [4.531, 3.116, 9.381], [7.976, 2.823, 10.631], [2.194, 3.495, 16.909], [5.295, 6.881, 6.71], [3.589, -0.175, 20.49], [7.858, -0.117, 24.424], [7.53, 8.633, 22.611], [4.732, 5.064, 20.359], [7.377, -0.194, 19.072], [0.943, 6.814, 20.739], [10.298, -0.112, 24.374], [5.001, 8.639, 22.415], [6.962, 9.916, 14.434], [2.161, 3.372, 19.044], [1.167, 3.383, 22.9], [2.607, 3.382, 24.426], [5.048, 6.887, 24.373], [9.003, 5.133, 24.0], [8.455, 1.624, 18.696], [7.858, 3.383, 24.429], [2.28, 1.633, 22.612], [9.942, 1.701, 20.25], [7.352, 6.98, 19.259], [8.61, 5.421, 18.458], [7.287, 3.435, 19.07], [6.129, -0.041, 20.7], [2.608, -0.118, 24.426], [0.267, -0.024, 17.747], [6.195, 5.209, 18.982], [0.889, -0.114, 20.534], [7.53, 1.634, 22.613], [3.752, 5.132, 24.001], [3.753, 8.631, 24.0], [6.417, 3.384, 22.901], [3.075, 1.531, 18.767], [10.065, 5.182, 20.246], [10.022, 8.66, 20.247], [2.28, 8.633, 22.612], [5.913, 1.8, 18.635], [6.146, 6.924, 20.84], [8.85, 3.512, 20.374], [0.896, 3.456, 20.763], [7.245, 3.58, 16.969], [6.126, 3.318, 20.753], [0.445, 2.272, 18.619], [0.838, 1.538, 15.257], [4.637, 1.574, 20.278], [1.166, -0.117, 22.901], [9.004, 1.633, 24.002], [10.298, 3.388, 24.37], [10.252, 1.64, 22.416], [8.887, 6.879, 20.578], [7.858, 6.883, 24.426], [1.168, 6.883, 22.898], [9.003, 8.633, 24.0], [2.607, 6.881, 24.424], [10.252, 8.642, 22.414], [10.251, 5.142, 22.415], [4.697, 8.608, 20.338], [1.627, 4.54, 14.618], [8.873, -0.099, 20.499], [2.277, 6.76, 19.102], [2.28, 5.131, 22.612], [2.158, -0.29, 18.857], [6.417, 6.883, 22.9], [3.606, 3.302, 20.56], [6.417, -0.118, 22.9], [3.644, 6.821, 20.621], [7.53, 5.132, 22.614], [10.299, 6.888, 24.371], [0.813, 8.242, 18.668], [3.753, 1.632, 24.002], [5.002, 1.639, 22.418], [5.048, 3.387, 24.373], [5.048, -0.116, 24.372], [5.001, 5.142, 22.416], [6.047, 1.948, 16.195], [6.094, 8.585, 18.883], [1.083, 4.937, 16.262], [8.222, 5.514, 16.308], [7.953, 1.757, 14.915], [4.182, 5.834, 14.052], [2.91, -0.119, 14.24], [2.694, 2.386, 14.818], [5.685, 6.005, 16.378], [7.095, -0.143, 16.976], [2.487, 6.452, 16.707], [3.33, 8.504, 18.808], [4.446, 8.542, 15.513], [3.4, 5.058, 18.823], [6.754, 1.434, 12.614], [0.368, 8.603, 16.408], [4.186, 6.635, 15.662], [0.856, 5.159, 18.646], [10.226, 6.456, 16.199], [4.748, 3.014, 14.819], [8.594, 8.626, 18.755], [4.468, 4.51, 12.113], [1.436, 8.289, 14.49], [2.384, 9.675, 16.766], [9.83, 1.612, 16.678]]}, "run_times": ["melt and quench of 2 cells with the learned potential PET-MAD, 64 runs (169 atoms): 2,095 to 5,695 s each on 4 vCPUs (AMD EPYC, Intel Xeon).", "r²SCAN relaxation, 127 runs (169 atoms): 546 to 6,864 s each on 16 vCPUs (AMD EPYC, Intel Xeon).", "HSE06 single point, 4 runs (169 atoms): 672 to 1,962 s each on 16 vCPUs (AMD EPYC, Intel Xeon).", "r²SCAN relaxation, with no result as it passed its time limit: 21,604 s on 16 vCPUs (Intel Xeon)."]}